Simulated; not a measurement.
{"formula": "Pd9InSb2", "space_group": "P4/mmm", "property": "optical response and colour of a metal", "method": {"name": "r²SCAN", "program": "dft", "known_error": "In our tests on 21 metals, its reflectance near 633 nm missed the measured one by 4 percentage points in the median, but by 19 to 28 in copper, TiN and AuAl₂, and in an earlier test by 38 in VN."}, "notes": ["The spectrum is that of independent particles, without local fields or spin–orbit coupling. The free electrons' damping isn't calculated, but taken as 0.1 eV. The transitions between bands are smeared by 0.1 eV, and their lifetimes, which would smooth peaks and dips, are left out.", "A reflectance is a flat surface's at normal incidence, and the colour is that of its mirror reflection in daylight. They and ε are means over polarisations. The film is free-standing and has that mean ε, and the sunlight is AM1.5G. The sphere is far smaller than the wavelength, and a value for a range is a mean over photon energy.", "The lowest plasmon is taken as the first energy at which ε₁ rises through zero with an ε₂ under 2, or under 5 if that zero is sharp."], "structure": {"cell": {"a": 4.015, "c": 12.008}, "sites": [["Pd", "1a", 0, 0, 0], ["Pd", "2e", 0, 0.5, 0.5], ["Pd", "2g", 0, 0, 0.3361], ["Pd", "4i", 0, 0.5, 0.168], ["In", "1c", 0.5, 0.5, 0], ["Sb", "2h", 0.5, 0.5, 0.329]], "relaxed_in": "r²SCAN", "starting_structure": "a calculated one from the Alexandria database"}, "values": {"unscreened_plasma_energy_of_free_electrons_eV": 2.89, "least_unscreened_plasma_energy_over_polarisations_eV": 2.24, "polarisation_of_plasmon_and_onset": "across c", "lowest_plasmon_eV": null, "interband_onset_eV": null, "reflectance_percent": {"450 nm": 64, "550 nm": 65, "633 nm": 66, "650 nm": 66}, "permittivity_at_633_nm": {"ε1": -8.1, "ε2": 33}, "interband_ε2": {"0.5 eV": 37, "0.75 eV": 34, "1 eV": 47, "1.25 eV": 50, "1.5 eV": 45, "2 eV": 31, "3 eV": 12, "5 eV": 6.4}, "plasmonic_quality_−ε1/ε2_at_633_nm": 0.25, "colour_CIELAB": {"L*": 85, "a*": 0, "b*": 1, "C*": 1}, "sunlight_absorbed_by_an_opaque_piece_percent": 36, "daylight_through_a_10_nm_film_percent": 16, "width_of_hyperbolic_range_eV": 0.0, "absorption_of_a_small_sphere_in_water_um2_per_um3": {"400 to 700 nm": 13, "700 to 1350 nm": 2.9}, "mean_interband_ε2_from_800_to_2500_nm": 43}, "ground_state": {"method": "r²SCAN", "program": "dft", "energy_above_hull_meV_per_atom": 21, "magnetic_order": "none"}, "notes_on_the_results": {"notes": ["The free electrons' plasma energy is 2.89 eV (3.2 across c and 2.2 along c). The plasmon is given for light polarised across c, where the crystal conducts best. That polarisation's ε₁ first rises through zero at 0.50 eV, but with an ε₂ of 44 that is too damped to count as a plasmon. That polarisation has no plasmon up to 24 eV.", "Up to 8 eV, the mean ε₂ of the transitions between bands has a local peak of 50 at 1.2 eV. For light polarised across c, the ε₂ of the transitions between bands is already over 1 at 0.3 eV, the lowest energy that is looked at, so no onset is given.", "The absorption of a small sphere of it in water has no strong, clear peak between 0.5 and 5 eV, but rises to 72 μm² per μm³ by 5 eV. The sphere's plasmon needs ε₁ near −3.5 and a small ε₂.", "From 4.48 eV to 4.84 eV, ε₁ is negative for one polarisation and positive for another, and that is the widest of several such stretches. But to count as hyperbolic it has to be larger in size than ε₂ in both, and no such range is 0.05 eV wide. Within that stretch it comes nearest at 4.72 eV, where ε is −0.73 + 6.6i across c and 0.34 + 6.8i along c."]}, "run_times": {"this_property": ["r²SCAN single point with independent-particle optics (12 atoms, 324 k-points, 162-point k-mesh for the optics, 209 bands, k·p interpolation between the k-points): 3.0 min on 4 vCPUs (AMD EPYC)."]}}